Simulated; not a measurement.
{"material": "amorphous GeO₂", "defect": "Ir in place of Ge", "method": "These results are calculated by density functional theory, in the hybrid HSE06 unless a key names another functional. The film is modelled by 6 periodic cells, with no surface, which were chosen from 11 for a low energy and a wide gap. First the learned potential PET-MAD-S 1.6 quenched them from the melt at about 60 K/ps, with springs to keep hot anions from pairing. r²SCAN then aged each by keeping whichever of over 100 local disturbances lowered it, and r²SCAN+rVV10 relaxed it to zero stress. Plain r²SCAN then relaxed its atoms once more. Each site is a random Ge atom of a cell. The film only relaxes about the defect, and isn't melted or annealed with it, so an impurity that was there during growth may be bonded otherwise. Our plane-wave PAW DFT code relaxed each charge at fixed volume and spin, first in r²SCAN (500 eV) from distorted starts and from the neighbouring charges' structures, and then in HSE06 (450 eV) from the best of those, at the k-point (¼, ¼, ¼), with Γ too for the band edges. Spin–orbit coupling and zero-point motion are left out. Charged cells have Kumagai and Oba's correction, and vertical levels that of Gake et al., both in our own code, with the film's dielectric constants from perturbation theory in r²SCAN, at Γ in one to three of its cells.", "known_error": "In our tests, mostly on vacancies, H and main-group guests in oxides and nitrides, a site's thermodynamic level in HSE06 moved by 0.05 eV in VASP at the same structures (root mean square), by 0.2 in a cell four times as large, and by 0.2 with 60% more starts, which moved a mean of six sites by 0.1. Most hardly moved, and a few by 1 eV or more. Those starts moved HSE06's vertical levels by 0.4 eV, and formation energies in both HSE06 and r²SCAN by 0.2, apart from two sites in Si₃N₄. Where we compared them, HSE06's gaps of such cells lay from about 1.5 eV under measured ones (SiO₂ and AlN) to about 1 over (Nb₂O₅), so whether a level near an edge is in a real film's gap isn't settled.", "check_against_measurements": "In HSE06, eleven vertical levels in amorphous oxides were 0.9 eV from measured absorption, photoemission and detrapping energies (root mean square), which misses our bar of 0.6, though an absorption also has the attraction that these leave out. The error in a change was 1.2 eV, against 2.1 for predicting none. HSE06's thermodynamic levels in two silicate glasses failed against redox potentials in melts: under 80% of pairs were in order, and changes were worse than predicting none. A melt compensates each charge and these cells don't, and the errors follow the defect's charge, by about 1 eV for each unit.", "definitions": "A level is the Fermi level at which two relaxed charges are equal in energy, whatever barrier lies between them. A vertical level keeps the atoms of its first charge, and has no attraction between electron and hole. Each method's edges are its own highest filled and lowest empty levels of the same cell with nothing added. They can be tail states, and they and the film's own traps can lie on the miscoordinated atoms that a fast quench leaves. U is the level at which a charge gains an electron less that at which it loses one. It is given only at sites where every carrier is on or beside the defect, and the spin on the Ir changes in both steps with no bond between anions made or broken, so its mean needn't be the difference of the mean levels. A carrier counts as spread if under about half of it lies in a sphere of 15 atoms' volume. So small a cell can't hold a shallow, hydrogen-like state. A state with no unpaired electron is spin-restricted. Each method has its own state of each charge, which is the lowest that it found, except that one with a spread carrier has to be 0.7 eV lower to count, and one with a carrier trapped elsewhere 0.5 eV. Charges that weren't tried can be lower, as the film itself can trap further carriers. A bond is any contact within 0.45 Å of the covalent radii's sum that no third atom bridges at over 80°. Formation energies have the Fermi level at the method's own valence edge, and exchange atoms with fcc Ir and Ge. They leave out what the glass itself gained, where undoing the defect shows a gain. If the Ir held all the change, its formal valence would be the charge plus 4. An atom's spin or share is that in its Voronoi cell.", "charges_tried": ["+1", "0", "−1", "−2"], "charges_left_out_as_too_large_for_the_cell": ["−3"], "site": "3 of 6", "place_angstrom": [10.94, 9.11, 3.03], "bonds_of_the_Ge_that_was_there_in_r2scan": "O at 1.75, O at 1.75, O at 1.75, O at 1.76 Å", "the_host_cells_atoms_by_number_of_bonds_in_r2scan": {"Ge": {"4": 36}, "O": {"2": 72}}, "structure_before_relaxing_made_from_the_r2scan_host": {"lattice_angstrom": [[11.871, 0.337, -0.143], [0.337, 11.503, -0.163], [-0.143, -0.163, 11.832]], "positions_angstrom": {"Ge1": [6.49, 5.72, 2.57], "Ge2": [10.63, 5.95, 10.09], "Ge3": [8.64, 4.11, 6.23], "Ge4": [8.66, 0.97, 2.35], "Ge5": [1.53, 6.76, 9.7], "Ge6": [4.38, 7.47, 6.93], "Ge7": [0.75, 2.35, 8.6], "Ge8": [7.07, 1.89, 9.2], "Ge9": [2.0, 2.02, 1.75], "Ge10": [11.28, 3.76, 1.53], "Ge11": [10.43, 9.79, 6.23], "Ge12": [4.74, 0.14, 9.96], "Ge13": [5.95, 2.52, 6.36], "Ge14": [2.96, 2.74, 10.77], "Ge15": [10.2, 1.43, 7.1], "Ge16": [7.87, 9.61, 2.32], "Ge17": [10.35, 2.69, 4.35], "Ge18": [2.46, -0.08, 8.07], "Ge19": [8.98, 5.79, 0.71], "Ge20": [9.36, 3.16, 10.89], "Ge21": [9.09, 7.11, 7.65], "Ge22": [11.99, 11.28, 1.02], "Ge23": [6.32, 7.17, 9.45], "Ge24": [1.17, 9.81, 10.39], "Ge25": [5.7, 9.36, 11.66], "Ge26": [5.48, 4.32, 10.56], "Ge27": [6.53, 2.87, 1.51], "Ge28": [1.08, 4.96, 7.02], "Ge29": [4.41, 2.28, 3.77], "Ge30": [5.75, 7.99, 4.33], "Ge31": [1.73, 9.08, 6.42], "Ge32": [0.99, 6.77, 4.46], "Ge33": [3.48, 6.62, 2.73], "Ge34": [3.84, 4.47, 5.81], "Ge35": [3.2, 8.12, 0.17], "O36": [11.49, 7.48, 3.33], "O37": [11.06, 1.67, 5.58], "O38": [2.1, 1.61, 7.77], "O39": [6.76, 9.13, 3.55], "O40": [5.52, 8.43, 6.01], "O41": [2.46, 7.19, 1.43], "O42": [9.08, 2.77, 7.31], "O43": [4.82, 8.44, 0.72], "O44": [2.28, 10.72, 6.39], "O45": [10.09, 0.27, 1.73], "O46": [4.38, 3.99, 4.21], "O47": [9.88, 4.24, 5.01], "O48": [7.93, 7.46, 8.9], "O49": [0.08, 3.75, 7.76], "O50": [7.67, 6.58, 1.54], "O51": [3.05, 7.05, 10.5], "O52": [8.33, 4.36, -0.11], "O53": [6.54, 6.42, 4.16], "O54": [0.44, 5.8, 10.69], "O55": [4.79, 3.66, 7.03], "O56": [0.74, 8.33, 9.57], "O57": [7.11, 3.57, 5.57], "O58": [8.68, 1.9, 9.9], "O59": [10.59, 2.71, 0.29], "O60": [4.82, 10.84, 11.33], "O61": [4.43, 10.92, 8.32], "O62": [7.86, 1.84, 1.06], "O63": [2.23, 5.81, 3.68], "O64": [4.19, 7.98, 3.56], "O65": [1.06, 0.57, 1.58], "O66": [0.29, 6.03, 5.89], "O67": [5.19, 6.67, 8.23], "O68": [9.32, 8.48, 6.59], "O69": [6.66, 1.46, 7.54], "O70": [6.44, 0.49, 10.02], "O71": [2.78, 1.84, 3.31], "O72": [0.3, 9.51, 2.17], "O73": [10.33, 5.21, 1.71], "O74": [7.35, 9.62, 0.65], "O75": [1.84, 11.0, 9.33], "O76": [2.95, 8.32, 7.47], "O77": [11.46, 2.91, 3.05], "O78": [10.56, 6.72, 8.52], "O79": [6.13, 5.95, 10.69], "O80": [3.72, 4.3, 10.41], "O81": [9.85, 11.31, 6.92], "O82": [3.98, 1.7, 9.82], "O83": [1.92, 5.91, 8.23], "O84": [11.67, 10.81, 11.13], "O85": [1.7, 8.34, 4.85], "O86": [10.59, 10.02, 4.5], "O87": [3.21, 2.17, 0.51], "O88": [3.9, 6.21, 5.83], "O89": [6.46, 3.53, 9.34], "O90": [1.13, 3.53, 1.41], "O91": [9.57, 6.65, 11.31], "O92": [7.99, 11.25, 2.85], "O93": [11.98, 9.39, 6.93], "O94": [5.69, 3.48, 0.15], "O95": [11.3, 1.53, 8.46], "O96": [8.88, 1.99, 3.73], "O97": [5.07, 1.51, 5.2], "O98": [4.82, 5.72, 2.0], "O99": [5.89, 8.75, 10.04], "O100": [9.41, 8.8, 2.23], "O101": [2.19, 4.01, 6.08], "O102": [1.3, 2.78, 10.2], "O103": [5.44, 1.89, 2.43], "O104": [2.25, 9.48, 11.74], "O105": [10.28, 4.25, 9.87], "O106": [7.13, 4.12, 2.59], "O107": [8.41, 5.7, 6.88], "Ir108": [10.94, 9.11, 3.03]}}, "gap_in_hse06_ev": 5.15, "gap_in_r2scan_ev": 3.84, "levels": [{"charges": "+1/0", "above_valence_edge_in_hse06_ev": 2.61, "below_conduction_edge_in_hse06_ev": 2.54, "above_valence_edge_in_r2scan_ev": 1.87}, {"charges": "0/−1", "above_valence_edge_in_hse06_ev": 4.38, "below_conduction_edge_in_hse06_ev": 0.77, "above_valence_edge_in_r2scan_ev": 3.57}, {"charges": "−1/−2", "above_valence_edge_in_hse06_ev": 5.69, "below_conduction_edge_in_hse06_ev": -0.54, "above_valence_edge_in_r2scan_ev": 4.65, "notes_on_hse06": ["Here it lies above the conduction edge, so charge −2 is at best metastable."]}], "vertical_levels": [{"from_charge": "+1", "to_charge": "0", "above_valence_edge_in_hse06_ev": 3.97, "below_conduction_edge_in_hse06_ev": 1.18}, {"from_charge": "0", "to_charge": "+1", "above_valence_edge_in_hse06_ev": 1.4, "below_conduction_edge_in_hse06_ev": 3.75}, {"from_charge": "0", "to_charge": "−1", "above_valence_edge_in_hse06_ev": 5.39, "below_conduction_edge_in_hse06_ev": -0.24, "notes_on_hse06": ["Here it lies within the conduction band."]}, {"from_charge": "−1", "to_charge": "0", "above_valence_edge_in_hse06_ev": 3.38, "below_conduction_edge_in_hse06_ev": 1.77}, {"from_charge": "−2", "to_charge": "−1", "above_valence_edge_in_hse06_ev": 4.42, "below_conduction_edge_in_hse06_ev": 0.73}], "u_by_charge_in_hse06_ev": {"0": 1.77, "−1": 1.31}, "states_in_hse06": [{"charge": "+1", "unpaired_electrons": 0, "carriers": "on or beside the defect", "lowest_of_the_charges_tried_at_fermi_levels": "below 2.61 eV", "formation_energy_in_r2scan_ev": 3.36, "correction_included_in_hse06_ev": 0.39, "bonds_of_the_added_Ir": "O at 1.82, O at 1.83, O at 1.83, O at 1.94, O at 2.21 Å", "other_minima": [{"uncorrected_energy_over_this_in_hse06_ev": 0.42, "unpaired_electrons": 2}], "unpaired_electrons_tried_in_either_method": [0, 2, 4], "starts": {"HSE06": 2, "r²SCAN": 11}, "largest_force_ev_per_angstrom": 0.034, "relaxed_positions_of_atoms_that_moved_over_0.15_angstrom": {"Ge4": [8.72, 0.87, 2.48], "Ge16": [7.72, 9.6, 2.28], "Ge32": [0.86, 6.9, 4.44], "O36": [11.25, 7.68, 3.48], "O39": [6.62, 9.11, 3.48], "O45": [10.17, -0.09, 2.06], "O51": [2.97, 7.18, 10.47], "O62": [7.99, 1.76, 1.18], "O63": [2.08, 5.9, 3.65], "O72": [0.41, 9.41, 2.02], "O86": [10.55, 10.26, 4.57], "O94": [5.81, 3.37, 0.12], "O96": [8.96, 1.86, 3.86], "O100": [9.29, 8.7, 2.33], "O104": [2.09, 9.52, 11.76], "Ir108": [10.82, 9.48, 2.93]}}, {"charge": "0", "unpaired_electrons": 1, "carriers": "on or beside the defect", "lowest_of_the_charges_tried_at_fermi_levels": "above 2.61 eV and below 4.38 eV", "formation_energy_in_r2scan_ev": 5.23, "bonds_of_the_added_Ir": "O at 1.87, O at 1.92, O at 1.93, O at 1.96, O at 2.23 Å", "atoms_with_most_spin": [{"atom": "Ir108", "spin": 0.65}, {"atom": "O100", "spin": 0.12, "from_the_added_atom_angstrom": 1.9, "bonds": "Ge at 1.74, Ir at 1.92 Å"}, {"atom": "O86", "spin": 0.1, "from_the_added_atom_angstrom": 1.9, "bonds": "Ge at 1.75, Ir at 1.93 Å"}], "other_minima": [{"uncorrected_energy_over_this_in_hse06_ev": 0.75, "unpaired_electrons": 3}], "unpaired_electrons_tried_in_either_method": [1, 3, 5], "starts": {"HSE06": 2, "r²SCAN": 14}, "largest_force_ev_per_angstrom": 0.045, "relaxed_positions_of_atoms_that_moved_over_0.15_angstrom": {"Ge4": [8.75, 0.87, 2.44], "Ge16": [7.72, 9.62, 2.41], "Ge30": [5.6, 8.03, 4.3], "Ge32": [0.86, 6.86, 4.39], "O36": [11.33, 7.62, 3.34], "O39": [6.41, 9.3, 3.48], "O45": [10.19, -0.09, 2.03], "O62": [8.01, 1.8, 1.16], "O72": [0.52, 9.42, 1.98], "O86": [10.23, 10.21, 4.54], "O94": [5.82, 3.39, 0.14], "O100": [9.16, 8.65, 2.58], "O105": [10.36, 4.21, 9.99], "Ir108": [10.87, 9.46, 2.88]}}, {"charge": "−1", "unpaired_electrons": 0, "carriers": "on or beside the defect", "lowest_of_the_charges_tried_at_fermi_levels": "above 4.38 eV", "formation_energy_in_r2scan_ev": 8.8, "correction_included_in_hse06_ev": 0.21, "bonds_of_the_added_Ir": "O at 1.92, O at 1.98, O at 2.00, O at 2.02, O at 2.22 Å", "other_minima": [{"uncorrected_energy_over_this_in_hse06_ev": 0.13, "unpaired_electrons": 2}, {"uncorrected_energy_over_this_in_hse06_ev": 1.06, "unpaired_electrons": 4}], "unpaired_electrons_tried_in_either_method": [0, 2, 4], "starts": {"HSE06": 4, "r²SCAN": 17}, "largest_force_ev_per_angstrom": 0.035, "relaxed_positions_of_atoms_that_moved_over_0.15_angstrom": {"Ge4": [8.75, 0.85, 2.48], "Ge11": [10.29, 9.88, 6.19], "Ge16": [7.72, 9.59, 2.48], "Ge22": [12.14, 11.25, 0.98], "Ge30": [5.54, 8.1, 4.25], "Ge32": [0.85, 6.87, 4.36], "Ge33": [3.36, 6.56, 2.64], "O36": [11.36, 7.62, 3.29], "O39": [6.26, 9.39, 3.41], "O40": [5.32, 8.51, 5.94], "O41": [2.44, 7.08, 1.26], "O45": [10.21, -0.05, 2.03], "O48": [7.93, 7.31, 8.96], "O53": [6.47, 6.61, 4.07], "O62": [8.08, 1.89, 1.22], "O63": [2.09, 5.83, 3.62], "O64": [4.0, 7.94, 3.47], "O65": [1.04, 0.71, 1.46], "O68": [9.23, 8.57, 6.74], "O72": [0.63, 9.47, 2.03], "O81": [9.84, 11.36, 7.08], "O86": [10.11, 10.25, 4.53], "O92": [7.84, 11.3, 2.77], "O93": [11.89, 9.45, 6.81], "O94": [5.86, 3.4, 0.15], "O96": [8.96, 1.83, 3.89], "O100": [9.04, 8.6, 2.88], "Ir108": [10.87, 9.49, 2.85]}}, {"charge": "−2", "unpaired_electrons": 1, "carriers": "on or beside the defect", "formation_energy_in_r2scan_ev": 13.46, "correction_included_in_hse06_ev": 0.95, "bonds_of_the_added_Ir": "O at 2.00, O at 2.01, O at 2.02, O at 2.02 Å", "atoms_with_most_spin": [{"atom": "Ir108", "spin": 0.77}], "other_minima": [{"uncorrected_energy_over_this_in_hse06_ev": 0.33, "unpaired_electrons": 1}, {"uncorrected_energy_over_this_in_hse06_ev": 0.7, "unpaired_electrons": 3, "carriers": "some away from the defect"}], "unpaired_electrons_tried_in_either_method": [1, 3], "starts": {"HSE06": 3, "r²SCAN": 14}, "largest_force_ev_per_angstrom": 0.028, "relaxed_positions_of_atoms_that_moved_over_0.15_angstrom": {"Ge4": [8.74, 0.81, 2.38], "Ge6": [4.26, 7.55, 6.89], "Ge11": [10.22, 10.03, 6.22], "Ge12": [4.77, 0.01, 10.12], "Ge15": [10.19, 1.55, 7.21], "Ge16": [7.91, 9.39, 2.59], "Ge18": [2.35, -0.15, 8.26], "Ge22": [12.11, 11.19, 1.39], "Ge24": [1.21, 9.75, 10.56], "Ge25": [5.99, 9.2, 11.77], "Ge28": [0.99, 5.04, 6.81], "Ge30": [5.54, 8.1, 4.23], "Ge31": [1.58, 9.08, 6.4], "Ge32": [0.8, 6.89, 4.19], "Ge33": [3.38, 6.57, 2.62], "Ge35": [3.38, 7.99, -0.01], "O36": [11.67, 7.55, 2.69], "O39": [6.35, 9.34, 3.38], "O40": [5.29, 8.55, 5.9], "O41": [2.53, 7.09, 1.19], "O42": [9.1, 2.94, 7.31], "O43": [5.0, 8.21, 0.58], "O44": [2.17, 10.72, 6.55], "O45": [10.2, 0.45, 1.58], "O47": [9.87, 4.14, 4.88], "O48": [7.95, 7.06, 8.89], "O51": [3.07, 6.95, 10.32], "O53": [6.43, 6.58, 4.08], "O57": [7.1, 3.72, 5.63], "O59": [10.71, 2.82, 0.12], "O60": [5.18, 10.75, 11.52], "O61": [4.28, 10.77, 8.58], "O62": [7.96, 1.86, 1.18], "O64": [4.02, 7.97, 3.41], "O65": [1.12, 0.6, 1.41], "O66": [0.15, 5.98, 5.62], "O67": [5.17, 6.84, 8.18], "O68": [9.13, 8.75, 6.82], "O72": [0.6, 9.91, 2.93], "O73": [10.22, 5.07, 1.8], "O74": [7.59, 9.24, 0.82], "O75": [1.63, 11.05, 9.47], "O77": [11.36, 2.69, 3.0], "O81": [9.83, 11.47, 7.21], "O82": [3.97, 1.55, 10.02], "O83": [1.77, 6.01, 8.04], "O84": [11.83, 10.36, 11.58], "O85": [1.76, 8.19, 4.95], "O86": [9.96, 10.57, 4.6], "O87": [3.22, 2.32, 0.63], "O90": [1.09, 3.53, 1.57], "O92": [7.94, 11.13, 2.64], "O93": [11.79, 9.45, 6.8], "O95": [11.3, 1.73, 8.55], "O96": [8.85, 1.79, 3.83], "O99": [6.18, 8.74, 10.08], "O100": [9.02, 8.32, 3.36], "O104": [2.63, 9.43, 11.53], "O105": [10.2, 4.34, 9.74], "O107": [8.66, 5.89, 6.56], "Ir108": [10.81, 9.24, 3.36]}}]}